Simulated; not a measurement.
{"formula": "SrLa2Al2O7", "space_group": "I4/mmm", "property": "point defect", "of": {"defect": "interstitial H"}, "method": {"name": "r²SCAN supercell at one k-point, searched from several starting structures in PBEsol, corrected for its size, and set against HSE06's band edges", "program": "VASP 6.6.1, with our DFT code for the band edges and the permittivity, and pydefect 0.10.1 for the correction", "known_error": "Hydrogen's levels were 0.07 eV from measured ones on average in eight semiconductors, though in wide gaps it came out deep where a shallow state is also seen; formation energies were 0.5 eV off for Schottky and Frenkel pairs, nearly all in halides, and a like calculation of neutral oxygen vacancies was 0.8 eV off."}, "notes": ["Charges from +1 to −1 were calculated, in a supercell of 108 atoms whose images lie 11.3 Å apart. There, at one mean-value k-point, away from Γ, VASP relaxed eleven defect structures with PBEsol, and then, with r²SCAN, the best at each charge that the defect held. A relaxation stops, often at its first step in the second functional, once it is predicted to gain under 4 meV more in the first or 8 meV in the second, and that gain is counted. One that runs out of steps may have up to 50 meV left. The size correction (after Kumagai and Oba) uses a static permittivity of 20 to 26 by axis.", "Only its likeliest places were calculated, so a lower one may have been missed. Only the nearest neighbours are listed, so longer bonds may be left out. HSE06 often makes so wide a gap too narrow, by a few tenths of an eV or, in the widest, by over 2 eV, so levels may lie further from one edge or both than is given, and one just inside the true gap may be missed. The edges' error also passes into the formation energies of charged states, and of those with a shallow or localised carrier.", "The remaining notes are on the crystal's structure and ground state.", "The gap in r²SCAN is typically 20 to 30% too narrow, by our tests."], "caution": "Some of these results are doubtful; see the notes after them.", "structure": {"cell": {"a": 3.751, "c": 20.582}, "sites": [["Sr", "2a", 0, 0, 0], ["La", "4e", 0, 0, 0.1801], ["Al", "4e", 0, 0, 0.4107], ["O", "2b", 0, 0, 0.5], ["O", "4e", 0, 0, 0.2992], ["O", "8g", 0, 0.5, 0.099]], "relaxed_in": "r²SCAN", "starting_structure": "a calculated one from the Materials Project"}, "values": {"host_band_gap_eV": 4.38, "stable_charges": [1, -1], "transition_levels": [{"charges": "+1/-1", "above_valence_band_eV": 2.96, "below_conduction_band_eV": 1.42}], "formation_energy_with_fermi_level_at_valence_band_top_eV": {"+1": -1.09, "-1": 4.83}, "formation_energy_with_fermi_level_in_mid_gap_eV": 1.1, "growth_for_these_energies": {"favours_the_defect": "most", "chemical_potentials_from_elements_at_0_K_eV": {"H": -0.71}, "in_equilibrium_with": ["H₂ gas at 1000 K and 1 bar"]}}, "ground_state": {"method": "r²SCAN", "program": "our DFT code", "energy_above_hull_meV_per_atom": 8, "magnetic_order": "none"}, "notes_on_the_results": {"notes": ["Aligned by the mean electrostatic potential, HSE06's valence-band top lies 0.78 eV below r²SCAN's, and its conduction-band bottom 0.28 eV above r²SCAN's, whose gap is 3.31 eV with the supercell's settings. Unless it is said below, a deep level stays put while those edges move, so its depth changes by that edge's shift.", "The level (+1/−1) takes more than one electron at once (negative U), and there the charge 0 lies 1.28 eV higher.", "At a charge of +1, it has 1 O at 0.99 Å. At a charge of −1, it has 4 La at 2.32 Å and 4 O at 2.38 Å.", "Much of the conduction-band bottom lies on La, whose 4f levels r²SCAN misplaces, so the defect's levels are less sure than usual.", "With the Fermi level at the valence-band top, the formation energy is 3.15 eV at a charge of 0. By these runs that charge is never stable.", "H₂ is taken as no richer than at 1000 K and 1 bar, and all else is at 0 K. Steam and hydrogen's other gaseous compounds are counted only as solids at 0 K, so in a crystal that hydrogen reduces easily the true formation energy is higher. With the Fermi level less than 1.09 eV above the valence-band top its energy is below zero, so it would form until it had pushed the Fermi level back."]}, "run_times": {"this_property": ["Our DFT code, r²SCAN single point (12 atoms, 72 k-points): 7 s on 4 vCPUs (Intel Xeon Platinum 8488C).", "Our DFT code, HSE06 single point with band energies (12 atoms, 49 k-points, bands at 4 k-points): 49 s on 16 vCPUs (AMD EPYC).", "Our DFT code, r²SCAN single point with band energies (12 atoms, 144 k-points, bands at 4 k-points): 8 s on 4 vCPUs (Intel Xeon).", "Our DFT code, r²SCAN DFPT Γ-point phonons, permittivity and Born charges with their ground state (12 atoms, 72 k-points, further k-points of its own for the field's response): 82 s on 4 vCPUs (Intel Xeon Platinum 8124M).", "pydefect, finite-size charge corrections, 11 runs: 3 s each on 4 vCPUs (AMD EPYC), summing to 33 s.", "Its runs, timed or not, include those on the perfect crystal, and any on an element, but not those behind its hull of competing phases."]}}